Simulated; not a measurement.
{"what": "Modifying a surface, as before an etch: added HF, on diamond(100)-(2×1), with one H on each dimer atom", "coverage": "3 HF molecules in the cell, which is 3.0 per nm², or 3/16 for each (1×1) cell of the unreconstructed face", "series": "The coverage changes, through 1, 2, 3, 4 and 6 in the cell.", "method": "Plane-wave PAW DFT in our DFT code, with a smooth cutoff centred on 570 eV, a Γ-centred 3×3 mesh, a dipole correction, and Gaussian smearing of 0.02 eV, extrapolated to zero. Slabs and gases were relaxed in r²SCAN+rVV10. RPBE, rev-vdW-DF2 and HSE06 are single points on the r²SCAN+rVV10 structures and lattice, and of those only rev-vdW-DF2 has dispersion. The cell keeps the untreated lattice, so a modified layer can be strained. Energies have no zero-point, thermal or spin–orbit terms, and none is a barrier. Each slab's energy had a search for lower electronic states, spin-polarised ones included (a lighter one in HSE06). Each gas is the lowest of a few shapes, in each functional's own lowest spin, which needn't be the measured ground state.", "starting_surface": "C₁₂₈H₃₂, over 101.2 Å². The slab was cut from the bulk crystal, with 8 atomic layers and a back of H-ended dimers. The lowest 3 layers and their H are held.", "search": "Basin hopping with short anneals, on the learned potentials PET-MAD-XS and PET-MAD-S (1.6), which have no spin, tried 4,528 structures, with the added atoms on the surface, in its bonds and beneath it. From the lowest, 400 more were tried on another learned potential. The lowest structures at a neighbouring coverage (after a further search) and with other added elements were also tried here, first on a learned potential. The surface's own atoms could move, but none was added or lost. A structure didn't count if a molecule had come off (but for a hydride that hydrogen bonds hold), if two like added atoms had bonded, if one lay among the held atoms, or if it stood over 6 Å above the starting top. DFT calculated 20 of them and relaxed 14, with PET-MAD-S choosing the optimiser's steps. The lowest in this cell needn't be the real surface's form, nor one that it can reach.", "known_errors": "This kind's check against measurements passed for structures, and missed for energies and levels. In r²SCAN+rVV10, 25 bond lengths of adatoms on metals, Si and Ge were off by a mean 1.3% (0.03 Å), and the commonest site was right in all 30 layers, though for I on Ni(100) the lowest structure was a rebuilt one, and not the measured overlayer. It overbound H, O, Cl and I on metals by a mean 12% of the bond to the free atom (0.41 eV in 14 cases, against a mark of 8%), and by 28% in the four with a halogen. On those 14, rev-vdW-DF2 erred by 12% and RPBE by 5%. They take the lowest calculated coverage, which can be below the measured one. In r²SCAN+rVV10, eight changes of a work function, ionisation energy or electron affinity were off by a mean 38% (0.51 eV, against a mark of 25%), and 11 of 12 measured signs were right. The largest error was 87% (2.6 eV), for O on diamond, where the search found a rebuilt layer that the real surface needn't have. No binding energy was checked on a semiconductor. Against nine measured enthalpies of reactions among main-group gases, the bare electronic energies were off by a mean 2% (0.16 eV) in r²SCAN+rVV10, 8% in RPBE, 5% in rev-vdW-DF2 and 2% in HSE06. Against four of tungsten's fluorides, which also lack spin–orbit coupling, r²SCAN+rVV10 overbound by a mean 7% (0.9 eV). Removal energies haven't been checked against measurements, and aren't etch rates. They can jump by several eV between coverages, with how well the hole heals. Of about 1,600 whose remaining atoms another calculation also reached, a fifth were over 10% lower with the rest in its lowest known form. RPBE's removal energies can be far below the others'. In one test each on Si, TiN and HfO₂, relaxing the slabs in RPBE at its own volume raised them by 1, 5 and 19% (up to 0.65 eV), which closed under a fifth of that difference. A second search, twice as hard and from another seed, ended over 0.05 eV a cell above or below the first in 3 of 78 plain overlayers, and in 33 of 76 rebuilt layers. Those 33 differed by a median 3% of the mean reaction energy (0.04 eV), and four by over 10%. On the same structures and one k-point, VASP differed from our DFT code by a mean 0.7% in both 173 reaction energies (0.01 eV) and 100 removal energies (0.03 eV). Lower structures can still have been missed. A rebuilt layer's shift of levels depends on the structure that its search ended in, which all the methods share. In 76 such layers a second search moved it by a mean 22% (0.24 eV) in r²SCAN+rVV10, and by up to 2 eV, with a change of sign. It moved 78 plain overlayers' shifts by a mean 4%, and seven of those by 0.05 to 0.5 eV.", "lowest_structure_in_r²SCAN+rVV10": "Back bonds broken in the cell: 1. Added atoms that lie beneath a neighbour, other than H on N, O or a halogen: 0. Still whole: 2 of the 3 HF. A whole HF that only dispersion holds didn't count, and would probably be lower.", "reaction_energies_eV (negative is downhill)": [{"reaction": "HF(g) → HF(surface, split or whole)", "mean_from_the_starting_surface": {"r²SCAN+rVV10": 0.03, "RPBE": 0.44, "rev-vdW-DF2": 0.11, "HSE06": 0.23}, "methods_on_its_sign": "too near zero to tell", "mean_from_2_to_3_in_the_cell": {"r²SCAN+rVV10": -0.5, "RPBE": -0.22, "rev-vdW-DF2": -0.44, "HSE06": -0.34}}], "taking_off_an_atom": {"about": "The energy to take one atom of the surface into the gas, alone or with ligands from within 5 Å. PET-MAD-S ranked up to 12 unlike atoms that have enough within that reach, mostly with only their own and the nearest others, and DFT relaxed what the easiest of those left behind. That had no further search, so each value is an upper bound on its reaction's energy in this cell. A lone atom was taken from a modified site. Bonds and moves are net changes, since a like atom can drop into the hole. Only these products were tried.", "from_this_surface": [{"leaves_as": "CH₂(g)", "its_unpaired_electrons_in_r²SCAN+rVV10": 2, "energy_eV": {"r²SCAN+rVV10": 5.95, "RPBE": 5.03, "rev-vdW-DF2": 5.98, "HSE06": 6.17}, "methods_on_the_sign": "they agree", "bonds_cut": {"C–C": 2}, "its_ligands": "It had 2 of its 2 ligands already.", "atoms_tried": 12, "largest_move_of_the_rest_Å": 0.55}], "from_the_starting_surface": [{"leaves_as": "CH(g)", "its_unpaired_electrons_in_r²SCAN+rVV10": 1, "energy_eV": {"r²SCAN+rVV10": 10.74, "RPBE": 10.02, "rev-vdW-DF2": 10.79, "HSE06": 11.13}, "methods_on_the_sign": "they agree", "bonds_cut": {"C–C": 3}, "its_ligands": "It had 1 of its 1 ligand already.", "atoms_tried": 3, "largest_move_of_the_rest_Å": 0.38}], "gave_no_value": ["CF₂"]}, "the_modified_layer": {"about": "All in r²SCAN+rVV10, as means over each group. For the surface's own atoms, two numbers are the values before and after the modification. Bonds are judged by distance. A back bond joins two of the starting surface's atoms, other than H and terminal groups, and counts as broken once it's 25% longer or another atom has gone into it. ICOHP (more negative for a stronger covalent bond, and not a bond energy) and the bond order ICOBI come from our DFT code's own, still provisional projection, and compare only between bonds of the same elements. Bader's charges are left out where their basins are in doubt. Löwdin's depend on the projection, and show only trends.", "added_atoms": [{"atoms": "2 F, bonded to 1 H", "height_over_those_Å": 0.25, "Bader_charge_e": -0.77, "Löwdin_charge_e": -0.47, "F–H": {"length_Å": 0.946, "ICOHP_eV": -9.21, "ICOBI": 0.64}}, {"atoms": "1 F, bonded to 1 C", "height_over_those_Å": 1.35, "Bader_charge_e": -0.68, "Löwdin_charge_e": -0.29, "F–C": {"length_Å": 1.447, "ICOHP_eV": -9.81, "ICOBI": 0.77}}, {"atoms": "2 H, bonded to 1 F", "height_over_those_Å": -0.25, "Bader_charge_e": 0.75, "Löwdin_charge_e": 0.49, "H–F": {"length_Å": 0.946, "ICOHP_eV": -9.21, "ICOBI": 0.64}}, {"atoms": "1 H, bonded to 1 C", "height_over_those_Å": 0.44, "Bader_charge_e": 0.02, "Löwdin_charge_e": 0.18, "H–C": {"length_Å": 1.073, "ICOHP_eV": -9.28, "ICOBI": 0.9}}], "lowest_and_highest_added_atom_over_the_starting_top_Å": [-0.52, 2.09], "mean_distance_to_the_nearest_like_added_atom_Å": {"H": 2.47, "F": 2.53}, "the_surface's_atoms": [{"atoms": "1 C, bonded to 1 F of the added atoms", "rise_Å": -0.04, "Bader_charge_e": [0.01, 0.42], "change_of_Löwdin_charge_e": 0.44, "back_bonds_an_atom": {"before": 3.0, "kept": 3.0}, "kept_back_bonds": {"to": "C", "length_Å": [1.566, 1.56], "ICOHP_eV": [-10.08, -10.45], "ICOBI": [0.961, 0.954]}}, {"atoms": "1 C, bonded to 1 H of the added atoms", "rise_Å": 0.07, "Bader_charge_e": [0.01, 0.03], "change_of_Löwdin_charge_e": -0.16, "back_bonds_an_atom": {"before": 3.0, "kept": 2.0, "broken": 1.0}, "kept_back_bonds": {"to": "C", "length_Å": [1.538, 1.529], "ICOHP_eV": [-10.65, -10.72], "ICOBI": [0.973, 0.981]}}], "broken_back_bonds_in_the_cell": 1, "held_by_hydrogen_bonds_alone": {"HF": 2}}, "levels_eV": {"about": "The edges are the highest filled and lowest empty levels on the mesh, from the vacuum over the top face. The whole slab's are often states of its untreated back, so the upper half's take only levels with a third or more of their weight above about the starting slab's middle, and can jump by 1 eV or more as a level crosses that share. They are a thin slab's, which may be surface states, and aren't the bulk's ionisation energy or electron affinity.", "edges": {"r²SCAN+rVV10": {"before": {"whole_slab": [-4.39, -0.44], "upper_half": [-4.39, -0.44]}, "after": {"whole_slab": [-5.17, -1.2], "upper_half": [-5.17, -0.76]}}, "HSE06": {"before": {"whole_slab": [-4.87, -0.55], "upper_half": [-4.87, -0.55]}, "after": {"whole_slab": [-5.67, -1.34], "upper_half": [-5.67, -0.85]}}}, "rise_of_the_vacuum_level_over_the_held_atoms'_potential": {"r²SCAN+rVV10": 0.77, "RPBE": 0.75, "rev-vdW-DF2": 0.75, "HSE06": 0.79}}, "other_structures": {"others_that_r²SCAN+rVV10_relaxed_to_within_0.01_to_0.2_eV_a_cell": 8, "some_with_other_sites_or_bonds (which needn't be the next lowest)": [{"r²SCAN+rVV10_energy_above_this_one_eV_a_cell": 0.03, "added_atoms": "2 F bonded to 1 H; 2 H bonded to 1 C; 1 F bonded to 1 C; 1 H bonded to 1 F. Broken bonds of the surface's own: 1."}]}, "structure": {"about": "Relaxed in r²SCAN+rVV10, in Cartesian Å, and without its 80 deepest atoms.", "cell": [[10.062, 0.0, 0.0], [0.0, 10.062, 0.0], [0.0, 0.0, 28.0]], "added": ["F 8.86 2.61 12.22", "H 8.86 0.97 12.11", "F 8.89 0.04 11.95", "H 9.34 3.08 11.55", "F 0.03 3.85 10.43", "H 7.55 0.20 9.61"], "others": ["H 5.01 3.76 10.15", "H 2.52 3.76 10.14", "H 2.51 8.79 10.13", "H 7.55 8.70 10.12", "H 5.04 8.80 10.12", "H 10.05 8.80 10.12", "H 0.02 1.30 10.12", "H 5.01 1.28 10.12", "H 2.51 1.27 10.11", "H 7.55 6.43 10.11", "H 2.51 6.31 10.10", "H 5.04 6.31 10.10", "H 10.06 6.32 10.10", "H 7.53 3.27 10.08", "H 7.54 1.80 10.05", "H 7.54 4.87 9.64", "C 7.54 3.89 9.21", "C 7.54 1.18 9.17", "C 5.03 3.35 9.13", "C 2.52 3.34 9.13", "C 2.52 8.38 9.12", "C 10.06 8.38 9.11", "C 5.03 1.71 9.11", "C 5.03 8.37 9.11", "C 2.52 1.72 9.11", "C 10.06 1.70 9.10", "C 2.52 6.75 9.10", "C 10.06 6.76 9.10", "C 5.03 6.75 9.10", "C 7.55 8.36 9.09", "C 10.06 3.33 9.08", "C 7.55 6.78 9.07", "C 6.29 3.76 8.33", "C 8.80 3.76 8.33", "C 3.77 3.71 8.32", "C 1.26 3.71 8.32", "C 3.77 8.74 8.31", "C 1.26 8.74 8.31", "C 6.29 1.32 8.31", "C 8.80 1.31 8.31", "C 6.28 8.73 8.29", "C 8.81 8.73 8.29", "C 3.77 1.37 8.29", "C 1.26 1.36 8.29", "C 1.26 6.40 8.29", "C 3.77 6.40 8.29", "C 8.81 6.41 8.27", "C 6.28 6.41 8.27", "C 3.77 5.04 7.49", "C 1.26 5.04 7.49", "C 3.77 0.01 7.49", "C 1.26 0.00 7.49", "C 6.27 5.05 7.47", "C 8.82 5.05 7.47", "C 6.27 10.06 7.47", "C 8.82 10.05 7.47", "C 6.33 2.56 7.37", "C 8.76 2.55 7.37", "C 3.78 2.56 7.32", "C 1.25 2.55 7.31", "C 3.77 7.59 7.31", "C 1.26 7.59 7.30", "C 6.28 7.59 7.30", "C 8.81 7.59 7.29", "C 2.52 5.04 6.57", "C 2.52 0.01 6.57", "C 7.55 5.04 6.56", "C 5.02 5.04 6.56", "C 7.55 0.00 6.56", "C 0.01 5.04 6.56", "C 5.02 0.00 6.56", "C 0.01 0.00 6.56", "C 5.05 2.55 6.48", "C 10.05 2.55 6.48", "C 7.55 2.55 6.48", "C 2.52 2.56 6.46", "C 2.52 7.59 6.46", "C 5.03 7.59 6.45", "C 7.55 7.59 6.45", "C 0.00 7.59 6.45"]}, "run_times": ["r²SCAN+rVV10 relaxation of the starting surface in our DFT code, with other functionals' single points (160 atoms): 915 s on 16 vCPUs (Intel Xeon).", "r²SCAN+rVV10 relaxations of a gas in our DFT code, with other functionals' single points, 3 runs (2 to 3 atoms): 404 to 1,851 s each on 8 vCPUs (AMD EPYC).", "relaxations with the treatment undone, on the learned potential PET-MAD-S (1.6): 56 s on 16 vCPUs (Intel Xeon 6975P-C).", "r²SCAN+rVV10 relaxations of the surfaces that products leave behind, in our DFT code, with other functionals' single points, 3 runs (158 to 163 atoms): 527 to 6,052 s each on 16 vCPUs (AMD EPYC, Intel Xeon).", "HSE06 single points in our DFT code, from r²SCAN+rVV10's states, 2 runs (158 to 163 atoms): 92 to 101 s each on one H100.", "a look for atoms to remove, on the learned potential PET-MAD-S (1.6), 2 runs: 74 to 128 s each on 16 vCPUs (AMD EPYC 9755, Intel Xeon).", "basin hopping on the learned potentials PET-MAD-XS and PET-MAD-S (1.6), 4 runs (166 atoms): 3,023 to 5,035 s each on 16 vCPUs (AMD EPYC).", "random changes to structures, with no calculation, 2 runs: 14 s each on 4 vCPUs (AMD EPYC).", "relaxations with a learned potential, and not DFT, 4 runs (166 atoms): 2 to 45 s each on one shared H100.", "r²SCAN+rVV10 relaxations of a coverage's candidates in our DFT code, with other functionals' single points (166 atoms): 11,822 s on 16 vCPUs (Intel Xeon)."]}